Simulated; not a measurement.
{"formula": "AgAu4Zn2", "space_group": "I4/mmm", "property": "orbital make-up of the electronic states", "method": {"name": "r²SCAN, with Löwdin's projections of the states", "program": "our DFT code", "known_error": "In our tests on 61 crystals, our DFT code and VASP agreed within 0.05 eV on a centre and 1 point on a share nine times in ten, but another choice of orbitals often changes a share by 10 to 60% of itself, and typically moves a centre by 0.1 eV, or by 0.3 for an early metal's d and 0.7 for a metal's p."}, "notes": ["Our DFT code projects the states on free atoms' orbitals, made orthogonal by Löwdin's method, and our own script averages over energy, so counts and shares are approximate.", "A shell's centre is the mean energy of the middle 80% of its filled states, over all its element's atoms, and its marks are the means around their 10% and 90% points. Its count includes its share of the bonds, so a formally empty shell has one too.", "In our tests against measurement (in arXiv:1505.05245 and arXiv:2007.11150), r²SCAN put the d states of Zn and Cd 1.6 to 3.2 eV too high.", "Energies are from the Fermi level, and states are counted down to −12 eV, or −17 for Zn 3d. A shell may have gaps between its marks, so its centre is a mean and needn't be a level. Weight in a distant band can pull a mark far out, and the centre too.", "Densities of states are of both spins, and are converged to about 5%, except beside narrow peaks and in dips. Those at the Fermi level are averaged over about 0.1 eV, so beside a steep edge they take in its tail.", "These states are calculated without spin–orbit coupling, which would split Au 5d."], "caution": "Some of these results are doubtful; see the notes after them.", "structure": {"cell": {"a": 5.638, "c": 7.841}, "sites": [["Ag", "2a", 0, 0, 0], ["Au", "8f", 0.25, 0.25, 0.25], ["Zn", "4c", 0, 0.5, 0]], "relaxed_in": "r²SCAN", "starting_structure": "a calculated one from the Alexandria database"}, "values": {"filled_shells": {"Ag 4d": {"electrons_per_atom": 9.8, "centre_eV": -5.24, "lower_mark_eV": -6.9, "upper_mark_eV": -3.4}, "Au 5d": {"electrons_per_atom": 9.8, "centre_eV": -4.72, "lower_mark_eV": -6.7, "upper_mark_eV": -3.1}, "Zn 3d": {"electrons_per_atom": 10.0, "centre_eV": -7.73, "lower_mark_eV": -8.0, "upper_mark_eV": -6.8}}, "states_at_the_fermi_level_per_eV_per_atom": 0.3, "mean_states_per_eV_per_atom_in_ranges_from_the_fermi_level": {"−1.5 to 0 eV": 0.24, "−0.3 to 0 eV": 0.25, "0 to 0.3 eV": 0.33, "0 to 1.5 eV": 0.28}, "shares_at_the_fermi_level_percent": {"Au 5d": 21, "Ag 4d": 2, "the rest": 76}, "states_at_the_fermi_level_per_eV_per_atom_of_its_element": {"Ag 4d": 0.05, "Au 5d": 0.11, "Zn 3d": 0.003}}, "ground_state": {"method": "r²SCAN", "program": "our DFT code", "energy_above_hull_meV_per_atom": 61, "magnetic_order": "none"}, "notes_on_the_results": {"notes": ["Within 1.5 eV of the Fermi level the density of states, per eV and atom and averaged over about 0.1 eV, is highest (0.34) at +0.20 eV. Within 1.5 eV of the Fermi level it is lowest (0.21) at +0.50 eV.", "The rest of the states lies in shells that aren't named, such as most elements' outer s, or in no orbital, as between the atoms. At the Fermi level it is so large that the named shells are a poor description. Most metals' empty p shells aren't projected on, so their neighbours' counts and shares take in part of that weight."]}, "run_times": {"this_property": ["Our DFT code, r²SCAN single point with density of states (7 atoms, 9×9×9 k-mesh, 17×17×17 k-mesh for the density of states): 22 s on 16 vCPUs (AMD EPYC)."]}}